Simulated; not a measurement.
{"formula": "Ti4Mn3Ga", "space_group": "Pmmm", "property": "magnetocrystalline anisotropy and orbital moments", "method": {"name": "r²SCAN with spin–orbit coupling, in the projected form, by second variation, summed by tetrahedra", "program": "dft", "known_error": "On 20 ferromagnetic metals in our tests, given their measured structures and orders, it had the measured easy direction for 16 and the anisotropy constant within a factor of two for 10, but another order can reverse its sign. r²SCAN has no unique form for spins that can tilt. On 60 random magnets with small cells, in the DFT code but with smearing, older PAW data and coarser k-meshes, the spin–orbit part in its multicollinear form, which we trust less, differed from the projected form's by a median of 21%, and had the other sign for 6. In the projected form, second variation came within 10% of self-consistent runs for 56 of the 58 of those that had both."}, "notes": ["The anisotropy field is 2K/M, the magnetic hardness is √(K/μ₀M²), and the bound on the energy product is for a coercivity as large as that field.", "The anisotropy is for 0 K, and includes the dipolar energy. We haven't tested the orbital moments against measurements.", "An element's sites are numbered as they come in the structure.", "The remaining notes are on the crystal's structure and ground state.", "r²SCAN can give a metal moments that are too large, or that the real one lacks, and can choose the wrong order."], "caution": "The crystal's structure or ground state is in some doubt; see the notes after the results.", "values": {"anisotropy_constant_MJ_per_m3": 0.062, "anisotropy_energy_meV_per_magnetic_atom": 0.015, "easy_axis": "b", "hard_axis": "c", "direction_is_clear_of_the_k_point_error": true, "anisotropy_field_T": 0.67, "magnetic_hardness_parameter": 1.19, "bound_on_the_energy_product_kJ_per_m3": 11, "spin_magnetisation_T": 0.23, "orbital_moments_μB": {"spins along b": {"Ti1": -0.011, "Ti2": -0.013, "Ti3": -0.009, "Mn1": 0.008, "Mn2": 0.01}, "spins along a": {"Ti1": -0.011, "Ti2": -0.011, "Ti3": -0.009, "Mn1": 0.01, "Mn2": 0.011}}}, "structure": {"cell": {"a": 3.09, "b": 4.403, "c": 8.497}, "sites": [["Ti", "1a", 0, 0, 0], ["Ti", "1c", 0, 0, 0.5], ["Ti", "2r", 0, 0.5, 0.2354], ["Mn", "1f", 0.5, 0.5, 0], ["Mn", "2s", 0.5, 0, 0.2496], ["Ga", "1h", 0.5, 0.5, 0.5]], "relaxed_in": "r²SCAN", "starting_structure": "a calculated one from the Alexandria database"}, "ground_state": {"method": "r²SCAN", "program": "dft", "energy_above_hull_meV_per_atom": null, "magnetic_order": "ferrimagnetic", "kind_of_order_is_decided_in_this_method": false}, "notes_on_the_results": {"notes": ["Spin–orbit coupling is added to the collinear state by second variation. In r²SCAN the spin moments within atomic spheres are Ti1 −0.85, Ti2 −0.81, Ti3 −0.74, Mn1 1.73, Mn2 2.51 μB. The magnetic atoms are taken to be those of Mn1 and Mn2.", "The easiest direction is b. Spins along a cost 0.0149 meV per magnetic atom more, and along c, the hardest, 0.0587. The barrier between the first two is K = 0.062 MJ/m³, to within about 0.015 from the k-points and how they are summed.", "In meV per magnetic atom, the energy along a less that along b is made of +0.0122 from spin–orbit coupling in second variation with smearing, +0.0037 from removing the smearing and −0.0009 from the dipolar fields between the atoms (without a sample's shape). Half the change in each element's spin–orbit energy is Ti −0.0032, Mn +0.0178, Ga −0.0025. That splits what two elements cause together equally between them, and would add up to the first part if second order were exact.", "Orbital moments are means over a site's atoms, projected on orthogonalised (Löwdin) atomic orbitals, in second variation, and positive where parallel to the atom's spin.", "The dipolar part is summed over the spin density of the run without spin–orbit coupling. It leaves out each atom's field on itself, taking an atom to be all the points that lie nearest to it. With touching spheres as the atoms, it would be +0.0009 meV per magnetic atom, in place of −0.0009.", "In its projected form, r²SCAN sees the spin density only along the direction that is being tested, so a tilt of the spins away from that direction has no exchange field.", "The finest k-mesh has 3,920 points. The directions' energies are summed on it by tetrahedra, which have no smearing but converge more slowly with the k-mesh. The density, the spin and orbital moments and the elements' shares have a Gaussian smearing of 0.1 eV. The PAW data and the cutoff, of 528 eV, are the defaults of the DFT code.", "The remaining notes are on the crystal's structure and ground state.", "The magnetic order is undecided, since the lowest states are too close to rank with confidence.", "The energy above the hull isn't given."]}, "run_times": {"this_property": ["r²SCAN single point (8 atoms, 490 k-points, spin-polarised): 38 s on 4 vCPUs (Intel Xeon).", "NumPy and SciPy, dipolar sum over the spin density: 5 s on 4 vCPUs (Intel Xeon).", "r²SCAN single point with force-theorem magnetic anisotropy, continued from the converged state (8 atoms, 490 k-points, 3,920-point k-mesh for the non-self-consistent bands, spin-polarised): 6.8 min on 4 vCPUs (Intel Xeon).", "Together these used 30 vCPU-minutes."]}}